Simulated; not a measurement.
{"defect": "a dangling bond on Si, backed by three Si", "passivant": "F", "place": "0.6 Å into the Si from interface 1, the upper (001) face of Si under SiO₂", "stack": "HfO₂/SiO₂ on Si(001)", "series": ["one dangling bond's passivants (at H104, a dangling bond on Si, backed by three Si) in a stack of HfO₂/SiO₂ on Si(001), by the passivant", "F on the dangling bonds in a stack of HfO₂/SiO₂ on Si(001)", "F, at the dangling bond that H104 leaves in a stack of HfO₂/SiO₂ on Si(001), and in stacks of the same bonding, by the channel's share of Ge"], "model": "The clean cell has 289 atoms and is 10.9 × 10.9 Å in the plane. It repeats 16 Å of Si, 6 Å of amorphous SiO₂, 10 Å of amorphous HfO₂ and 6 Å of amorphous SiO₂, with no vacuum. The cell is a periodic stack of 16 Å of Si(001), at its own r²SCAN lattice in the plane, and 10 Å of amorphous HfO₂, of about 9.5 g/cm³, with 6 Å of amorphous SiO₂ between them on each side. The channel's two faces have 24 Si–O and 4 Si–H bonds, and 2 Si–Si between their own atoms. The film has just enough oxygen to close every shell. The learned potentials NEP89 and PET-MAD melted the film and cooled it over about 160 ps, with restraints that kept the faces' chosen bonds, the layers and a small dipole, and kept it from crystallising. It was chosen from several such quenches for a clean gap and a weak field in the channel, in r²SCAN. r²SCAN made and undid 24 defects in it, to let it settle, and relaxed its atoms and its period. A real interface has many local structures, and this is only one model.", "method": "Plane-wave PAW DFT in our DFT code, with waves that fade out about a cutoff of 510 eV and end at 561, the one k-point (¼, ¼, ¼) and 0.01 eV of Gaussian smearing. The meta-GGA r²SCAN and the screened hybrid HSE06 each relaxed all the atoms, at a fixed lattice. The learned potential PET-MAD, which knows no charge, relaxed 11 starts of the bare defect and 40 with the passivant, and proposed their forms. Rough neutral single points, and then the relaxed states' orbitals, suggested which charges could be stable with the Fermi level between about -1.6 and 2.7 eV on HSE06's scale below. No charge past ±4 was tried, nor past ±2 in a cell that differs from the clean one only by an O atom or an added H. r²SCAN relaxed the likeliest forms, and any that were built by rule, with the charge +1, 0 or −1 when bare and 0, −1 or −2 with the passivant. In each charge that the passivated one held, it also relaxed any new form among the lowest two that another learned potential found from those forms and 32 or more distortions. For the passivated defect that search had two rounds, whose starts and forms are counted together, repeats included. The second had more and other distortions, and handed up to twice as many forms to r²SCAN. HSE06 relaxed the lowest of them, and further starts. Each charge's lowest state was then solved again with a free spin and a search for lower electronic states. A charge counts only if it stays at the defect, and its periodic images are removed by this study's own solution of Komsa and Pasquarello's model for layered dielectrics. The single points are only of the charges that HSE06 holds. So small a cell can't show a shallow level. A layer's band edges are calculated apart, in the same functional on a k-mesh, and lined up by the potential at its inner atoms. They are the bulk material's, and lack a thin layer's confinement, though a monolayer's are those of the lone sheet. A crystal's have r²SCAN's shift from spin–orbit coupling, which nothing else has, and a glass's lie in the tails of its bands. No energy has vibrations or temperature.", "known_errors": "Against 10 measured activation energies of H₂'s reaction with dangling bonds and of the H's loss, with zero-point terms, HSE06 was 0.35 eV off on average (16% of their size). That missed our marks, but beat predicting no change between like cases. The others' mean misses were: HISS 0.36 eV (17%), r²SCAN 0.39 eV (18%). At the Si and Ge of a channel, its barriers counted from H₂ in the gas were on average 0.33 eV too low (21%), and its energies to free an H atom 0.48 eV too high (18%). Some of the measured barriers count from H₂ dissolved in the oxide, which could move that first error by 0.1 eV (6%) either way. Those are all in Si, SiGe, SiC or SiO₂, and no other material's, passivant's or step's energy was checked. r²SCAN's anharmonic X–H stretches were on average 2.6% from 12 measured ones, some of them on free surfaces. That failed our check, as it did no better between like cases than predicting no change. Against 10 measured levels of dangling bonds at Si and SiC under SiO₂, HSE06 was 0.58 eV off on average (28% of the gap). That failed our check, as it did no better between like cases than predicting no change. On Si its +1/0 levels were on average 0.31 eV too low (28%), and its 0/−1 levels 0.13 eV too high (12%). On SiC those of a C adatom over a second-layer C, which may not be the measured centre, were 2.01 eV too high (62%). Against 46 measured levels of main-group defects in bulk crystals, placed in the middle of such stacks' channels, HSE06 gave a value for 43, and was 0.13 eV off on average (7% of the gap). That missed our marks, but beat predicting no change between like cases. Against 24 measured levels of transition metals placed likewise, HSE06 was 0.18 eV off on average (13% of the gap). That passed our check. Against 9 measured levels in insulators, which are less surely assigned, HSE06 gave a value for 7, and was 0.54 eV off on average (8% of the insulator's calculated gap), mostly too low. That missed our marks, but beat predicting no change between like cases. Against 36 measured valence offsets at insulators, HSE06 was 0.73 eV off on average (36% of their size), mostly too low. That missed our marks, but beat predicting no change between like cases. HSE06's isotropic hyperfine couplings were a median of 22% from 9 measured ones. That missed our marks, but beat predicting no change between like cases. This stack's HSE06 barrier for holes from Si into amorphous SiO₂, as a mean over its interfaces, is 0.61 eV (14%) under the median of 4 laboratories' measurements. This stack's HSE06 barrier for holes from amorphous HfO₂ into amorphous SiO₂, as a mean over its interfaces, is 0.54 eV (53%) under the median of 2 laboratories' measurements. This stack's HSE06 barrier for electrons from the valence edge of Si into amorphous SiO₂, as a mean over its interfaces, is 0.63 eV (15%) under the median of 2 laboratories' measurements. A 4×4 k-mesh moved r²SCAN's formation energies of seven defects by up to 0.03 eV (about 1%) in a stack on Si that is 12 Å wide, and a Si vacancy's by 0.18 eV (about 5%) in one of 11 Å. The search for forms had one round unless the method says two, and it can miss a lower one, above all in a glass. After one round, a harder search put some charge over 0.1 eV lower in r²SCAN in 18 of 70 random defects, by 0.55 eV on average (19% of those formation energies) and up to 1.3. After two, a third round did so in 8 of 50 others, by 0.47 eV on average (23% of those formation energies) and up to 1.0. A state with fewer than two unpaired electrons had our DFT code's light search for lower electronic states, and its standard one lowered none of 180 such states. In 139 defects, VASP's r²SCAN levels on the same structures differed by 0.02 eV on average (0.8% of the first layer's HSE06 gap). In 73 cases drawn at random, a wider search from another seed found a passivated form over 0.1 eV lower in r²SCAN for 21, by up to 3.44 eV (74% of its binding energy). In 69 cases, VASP's r²SCAN binding energy on the same structures differed by 0.03 eV on average (0.5%).", "notes": ["The stack was built round an H atom at this site, so a larger passivant may have less room than one that was there as the insulator grew.", "In each charge the search preferred forms in which the passivant stays as a cap on that atom. One with other bonds can be lower.", "The lone interstitial: In HSE06's charge +1 it brings the new bonds Si52–F290 and Si63–F290. In HSE06's charge −1 it brings the new bond Si58–F290.", "Bare: At a level outside the gap of Si, one of the two charges would in time give its carrier to those bands. It stays at the defect here, since this thin cell's gap is wider or its own atoms hold it.", "With the passivant: Other charges were tried only in r²SCAN, which gave none that HSE06 took up. This cell can't show a shallow level.", "With the passivant: The defect may have further levels in its own layer's wider gap, since a charge whose orbital lies in the bands of Si can't be kept on it here."], "conventions": "Edges, levels and orbitals count from each functional's own valence edge of Si, where that layer comes nearest to the bare defect, though a lone interstitial inside that layer counts from the edge at its own place. A built-in field makes that edge vary with depth, which moves any energy that changes the charge. A binding energy is what it takes to remove the passivant, and a reaction energy is negative where passivation gives energy off. An energy at an edge or at mid-gap has the Fermi level there in Si, and each defect in its lowest held charge. Atoms keep their numbers in the clean stack, added ones follow those, and z runs across the layers. Each near atom is at its periodic image nearest the defect, so a bond may cross the cell's edge. An IAO charge is an atom's charge in our DFT code's intrinsic atomic orbitals.", "band_edges_eV": {"HSE06": {"Si": {"valence": 0.0, "conduction": 1.13}, "amorphous SiO₂": {"valence": -3.96, "conduction": 3.52}, "amorphous HfO₂": {"valence": -3.2, "conduction": 2.36}}, "HISS": {"Si": {"valence": 0.0, "conduction": 1.41}, "amorphous SiO₂": {"valence": -4.45, "conduction": 4.1}, "amorphous HfO₂": {"valence": -3.63, "conduction": 2.73}}, "TASK": {"Si": {"valence": 0.0, "conduction": 1.0}, "amorphous SiO₂": {"valence": -3.73, "conduction": 4.77}, "amorphous HfO₂": {"valence": -2.93, "conduction": 2.39}}, "r²SCAN": {"Si": {"valence": 0.0, "conduction": 0.76}, "amorphous SiO₂": {"valence": -3.36, "conduction": 3.0}, "amorphous HfO₂": {"valence": -2.68, "conduction": 1.77}}, "G₀W₀ from HSE06, in the bulk crystal, on HSE06's scale, with no like correction to the defect's levels": {"known_error": "G₀W₀'s edges aren't shown to be better than the hybrids'. It has no vertex terms or vibrations, its gap of Si is 1.41 eV, or 26% over the 1.12 measured at room temperature, and a start from r²SCAN made seven crystals' gaps 6 to 15% narrower.", "Si": {"valence": -0.55, "conduction": 0.86}}}, "binding_energy_eV": {"against a free F atom": {"with both in charge 0": {"HSE06": 5.66, "HISS": 5.76, "r²SCAN": 5.77}, "at the valence edge": {"HSE06": 5.66, "HISS": 5.7, "r²SCAN": 5.77}, "at mid-gap": {"HSE06": 5.66, "HISS": 5.76, "r²SCAN": 5.77}, "at the conduction edge": {"HSE06": 5.35, "HISS": 5.51, "r²SCAN": 5.57}}, "against interstitial F, as found at one place 6.5 Å into the Si": {"at the valence edge, where HSE06 gives that the charge +1": {"HSE06": 2.4, "r²SCAN": 2.52}, "at mid-gap, where HSE06 gives that the charge +1": {"HSE06": 2.97, "r²SCAN": 2.9}, "at the conduction edge, where HSE06 gives that the charge −1": {"HSE06": 2.69, "r²SCAN": 2.81}}}, "reaction_energy_at_mid-gap_eV": {"exchanging atoms with F₂ molecules": {"HSE06": -4.88, "HISS": -5.11, "r²SCAN": -4.91}, "from HF, giving off 1/2 H₂": {"HSE06": -1.97, "HISS": -2.07, "r²SCAN": -2.09}}, "effect on the gap of Si": {"bare, it has a deep level in the gap; with the passivant, it is neutral across the gap": ["HSE06", "HISS", "r²SCAN"]}, "lowest_held_charges_as_the_Fermi_level_rises_through_that_gap": {"bare": {"HSE06": ["0", "−1"], "HISS": ["+1", "0", "−1"], "TASK": ["0", "−1"], "r²SCAN": ["0", "−1"]}, "passivated": {"HSE06": ["0"], "HISS": ["0"], "r²SCAN": ["0"]}}, "charge_transition_levels_eV": {"bare": {"+1/0": {"HSE06": -0.01, "HISS": 0.06, "TASK": -0.33, "r²SCAN": -0.15}, "0/−1": {"HSE06": 0.82, "HISS": 1.16, "TASK": 0.51, "r²SCAN": 0.57}}, "passivated": "No deep level was found."}, "agreement_of_the_functionals": {"spread_of_the_binding_energy_at_mid-gap": "0.11 eV, or 2% of HSE06's binding energy", "all_give_the_reaction_with_the_elements_one_sign": true, "all_give_one_effect_on_the_gap": true}, "bare_at_mid-gap_in_HSE06": [{"charge": "0", "net_spin_moment_mu_B": 1, "atoms": [{"atom": "Si93", "bonds_angstrom": {"Si82": 2.348, "Si87": 2.359, "Si92": 2.415}, "bond_angles_degrees": [106.3, 110.8, 112.4], "iao_charge": -0.04, "iao_charge_in_the_clean_stack": 0.07}], "largest_move_of_a_host_atom_angstrom": {"within 5 Å": 0.1, "beyond": 0.01}, "hirshfeld_spins": {"Si93": 0.59}, "hyperfine_couplings_MHz": [{"atom": "Si93", "isotope": "Si-29", "isotropic": -263.8, "principal_values": [-401.1, -196.0, -194.4]}, {"atom": "Si79", "isotope": "Si-29", "isotropic": -51.1, "principal_values": [-55.6, -50.1, -47.5]}, {"atom": "Si74", "isotope": "Si-29", "isotropic": -46.0, "principal_values": [-52.2, -43.4, -42.3]}, {"atom": "Si92", "isotope": "Si-29", "isotropic": -9.6, "principal_values": [-19.6, -5.7, -3.5]}], "localised_orbitals": [{"eV": -0.34, "spin": "up", "filling": 1.0, "share_on_the_near_atoms": 0.62, "largest_shares": {"Si93": 0.33}}, {"eV": 1.13, "spin": "down", "filling": 0.0, "share_on_the_near_atoms": 0.7, "largest_shares": {"Si93": 0.38}}], "included_correction_for_periodic_images_eV": 0.0}], "passivated_in_HSE06": [{"charge": "0", "net_spin_moment_mu_B": 0, "atoms": [{"atom": "F290", "bonds_angstrom": {"Si93": 1.609}, "iao_charge": -0.54}, {"atom": "Si93", "bonds_angstrom": {"F290": 1.609, "Si82": 2.37, "Si87": 2.377, "Si92": 2.443}, "bond_angles_degrees": [105.0, 108.2, 109.2, 110.4, 111.0, 112.7], "iao_charge": 0.62, "iao_charge_in_the_clean_stack": 0.07}], "new_bonds_angstrom": {"Si93–F290": 1.61}, "largest_move_of_a_host_atom_angstrom": {"within 5 Å": 0.02, "beyond": 0.01}, "included_correction_for_periodic_images_eV": 0.0, "near_atoms_angstrom": {"F290": [0.14, 0.22, 0.76], "Si93": [-0.14, -0.22, -0.76], "Si82": [-0.95, 1.6, -2.05], "Si87": [1.79, -1.13, -1.82], "Si92": [-1.96, -1.85, -0.76], "O103": [-2.73, -1.95, 0.72], "O105": [2.95, 2.47, 0.54], "Si90": [-2.61, 2.79, -0.91], "O98": [-3.66, 1.66, -0.38], "Si79": [0.44, -2.43, -3.33], "O289": [2.24, 1.8, 3.02], "Si74": [-2.26, 0.36, -3.57], "O120": [-2.57, 2.19, 2.6], "O214": [-3.26, -0.34, 2.73], "Si84": [-0.98, -3.7, -1.92], "O201": [1.44, -0.52, 4.02], "Si83": [-3.56, -1.01, -2.23], "O220": [1.25, 3.82, 1.92], "Si251": [2.63, 3.0, 2.04]}}], "charges_tried_and_not_held_with_the_passivant": {"r²SCAN": {"−1": "an electron lay in the stack's own empty states, wholly or in part", "−2": "an electron lay in the stack's own empty states, wholly or in part"}}, "run_times": ["r²SCAN relaxation in our DFT code, 32 runs (288 to 290 atoms): 125 to 851 s each on 16 vCPUs (AMD EPYC).", "search of the defect's forms with the learned potential PET-MAD, 5 runs (288 to 290 atoms): 252 to 561 s each on 16 vCPUs (AMD EPYC, Intel Xeon).", "r²SCAN single point with a search for lower states in our DFT code, 6 runs (288 to 290 atoms): 179 to 723 s each on 32 vCPUs (AMD EPYC).", "r²SCAN rough single points on the proposed forms in our DFT code, 8 runs (288 to 290 atoms): 68 to 228 s each on 16 vCPUs (AMD EPYC, Intel Xeon).", "HSE06 relaxation in our DFT code, 4 runs (289 to 290 atoms): 231 to 481 s each on 32 vCPUs (AMD EPYC).", "HSE06 single point with a search for lower states in our DFT code, 3 runs (288 to 289 atoms): 74 to 83 s each on one H100.", "HSE06 relaxation in our DFT code, 5 runs (288 to 290 atoms): 24 to 82 s each on one H200.", "HSE06 single point with a search for lower states in our DFT code, 5 runs (288 to 290 atoms): 62 to 84 s each on one H200.", "HISS single point with a search for lower states in our DFT code, 4 runs (288 to 289 atoms): 77 to 100 s each on one H200.", "TASK single point with a search for lower states in our DFT code, 4 runs (288 to 289 atoms): 196 to 382 s each on 32 vCPUs (AMD EPYC).", "r²SCAN relaxation in our DFT code, 4 runs (289 atoms): 14 to 37 s each on one H100.", "relaxations with a learned potential, and not DFT, 6 runs (289 to 290 atoms): 7 to 12 s each on one shared H100.", "r²SCAN single point with a search for lower states in our DFT code (289 atoms): 26 s on one H100.", "HSE06 relaxation in our DFT code (289 atoms): 30 s on one H100.", "HISS single point with a search for lower states in our DFT code (289 atoms): 99 s on one H100."]}